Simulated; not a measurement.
{"formula": "BaTi4O9", "space_group": "Pmmn", "property": "relaxed structure and ground state", "method": {"name": "r²SCANh", "program": "dft", "in_general": "The crystal is relaxed with density functional theory in a plane-wave PAW code, using r²SCANh, a hybrid of r²SCAN with a tenth of exact exchange, with spin. DFT starts from a learned potential's guess (PET-MAD or PET-OMat) where that lies near the starting structure, and from the starting structure too where the guess goes far. A few collinear magnetic orders are tried wherever a moment survives, and the relaxation keeps the starting symmetry unless such an order lowers it. All this is at 0 K, for perfectly ordered crystals, without zero-point energy, spin–orbit coupling, a Hubbard U or long-range dispersion forces. Here r²SCAN relaxes each crystal first and searches its magnetic orders. r²SCANh then relaxes it again on a coarser k-mesh, and its energy is corrected to the usual mesh by the change that r²SCAN shows between the two. That leaves an error of about 2 meV per atom in an insulator, and up to 20 in a metal. Where both functionals give a crystal no moments and a gap of over 0.15 eV, and r²SCAN shows that the coarser mesh displaces its structure, that is corrected in the same way."}, "values": {"volume_Å3_per_atom": 12.36, "density_g_per_cm3": 4.54, "band_gap_eV": 4.15, "least_direct_gap_eV": 4.41, "magnetic_order": "none"}, "structure": {"origin_choice": 2, "cell": {"a": 3.776, "b": 14.535, "c": 6.303}, "sites": [["Ba", "2a", 0.25, 0.25, 0.2118], ["Ti", "4e", 0.25, 0.5378, 0.6953], ["Ti", "4e", 0.25, 0.6284, 0.2482], ["O", "2b", 0.25, 0.75, 0.1606], ["O", "4e", 0.25, 0.0102, 0.3483], ["O", "4e", 0.25, 0.0994, 0.7592], ["O", "4e", 0.25, 0.5954, 0.938], ["O", "4e", 0.25, 0.6508, 0.5431]], "relaxed_in": "r²SCANh", "starting_structure": "a calculated one from the Materials Project", "before_relaxation": {"space_group": "Pmmn", "origin_choice": 2, "cell": {"a": 3.797, "b": 14.599, "c": 6.331}, "sites": [["Ba", "2a", 0.25, 0.25, 0.2123], ["Ti", "4e", 0.25, 0.5378, 0.6934], ["Ti", "4e", 0.25, 0.628, 0.2461], ["O", "2b", 0.25, 0.75, 0.1608], ["O", "4e", 0.25, 0.0104, 0.3493], ["O", "4e", 0.25, 0.0991, 0.7593], ["O", "4e", 0.25, 0.5957, 0.9381], ["O", "4e", 0.25, 0.6509, 0.5425]]}}, "notes_on_the_results": {"notes": ["Relaxed BaTi₄O₉: space group Pmmn, 28 atoms in the primitive cell, 12.36 Å³ per atom, 4.54 g/cm³", "Neighbours: Ba has 10 O (4 at 2.83, 2 at 3.01 and 4 at 3.08 Å) [4 more O at 3.59 to 3.60 Å]. Ti1 has 6 O (5 at 1.74 to 2.04 and 1 at 2.30 Å) [TiO₆ octahedron, uneven bonds, angles 77 to 107°]. Ti2 has 6 O at 1.85 to 2.11 Å [TiO₆ octahedron, uneven bonds, angles 78 to 102°]. O1 has 2 Ti at 1.85 Å (145° apart) and 2 Ba at 3.01 Å. O2 has 4 Ti (2 at 1.95, 1 at 2.11 and 1 at 2.30 Å). O3 has 3 Ti (2 at 1.94 and 1 at 2.04 Å). O4 has 2 Ti at 1.74 and 2.01 Å (165° apart) and 2 Ba at 3.08 Å. O5 has 2 Ti at 1.89 and 1.90 Å (110° apart) and 2 Ba at 2.83 Å. The shortest Ti–Ti distance is 3.09 Å, Ba–Ti 3.66 Å and Ba–Ba 3.78 Å.", "Formation energy: −3.408 eV per atom, from bcc Ba (space group Im-3m), hcp Ti (space group P6_3/mmc) and O₂ molecules.", "Magnetism: no moments.", "r²SCAN had relaxed the crystal to 12.46 Å³ per atom.", "Band gap (r²SCANh): 4.15 eV, indirect, from the zone-boundary point k = (0.5, 0.5, 0.5) to Γ. The least direct gap is 4.41 eV, at Γ. On this structure r²SCAN's gap is 3.26 eV, and its least direct gap is 3.51 eV. Here k is in the reciprocal axes of the conventional cell."]}, "run_times": {"this_calculation": ["r²SCAN single point, 2 runs (28 atoms): 7 s (12 k-points) and 18 s (24 k-points, spin-polarised) on 4 vCPUs (AMD EPYC).", "r²SCAN single point, 2 runs (28 atoms, 112 k-points): 7 to 9 s each on 16 vCPUs (AMD EPYC).", "r²SCAN relaxation (28 atoms, 24 k-points, 8 steps): 13 s on 16 vCPUs (AMD EPYC).", "r²SCANh relaxation (28 atoms, 12 k-points, 6 steps): 41 s on 16 vCPUs (AMD EPYC).", "r²SCAN single point with band energies, 2 runs (28 atoms, 24 k-points): 10 s (bands at 57 k-points) and 10 s (bands at 22 k-points) on 16 vCPUs (AMD EPYC).", "r²SCANh single point with band energies (28 atoms, 18 k-points, bands at 4 k-points): 29 s on 16 vCPUs (Intel Xeon).", "Together these used 33 vCPU-minutes."]}}